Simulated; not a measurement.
{"formula": "CuPuF5", "space_group": "C2/c", "property": "relaxed structure and formation energy", "method": {"name": "r²SCAN", "program": "dft", "known_error": "On compounds of Pa to Cm in our tests, with or without rVV10, it missed over 50 measured formation enthalpies by 0.07 to 0.08 eV per atom and 147 volumes by 2.2% on average."}, "notes": ["A learned potential took the relaxation's first steps, and DFT finished it. No distortion of lower symmetry was looked for, except any that an order of spins or orbitals brings, so the crystal may be unstable against one.", "The values with spin–orbit coupling rest on a further run, with no atom moved and the spins started along c. All the others leave it out. With Pa to Cm we haven't tested the coupling's effect on the formation energy against measurement, and it can differ much between functionals and between programs.", "The hull is built from a list of measured and predicted phases of these elements, in the same method. Most of those were relaxed by a learned potential and then loosely by DFT, which in a few left the potential's cell as it was.", "In our tests the cohesive energies of 22 transition metals missed by 0.4 eV per atom on average, and a compound carries its elements' errors in proportion.", "In our tests the cohesive energies of Th to Cm missed by up to 1 eV per atom.", "The density takes Pu's mass number as 244.", "A label such as F1 counts that element's sites, in the structure's order.", "The formation energy is relative to fcc Cu, distorted δ-Pu (not its usual form, antiferromagnetic in r²SCAN, unlike the real metal) and F₂ molecules.", "Our list of phases has no other structure of this formula, so none was compared.", "A partly filled 5f shell has several states in r²SCAN, and a calculation can end in one that is up to 0.1 eV per atom above the lowest, with another gap and another ranking of the magnetic orders.", "The moments on plutonium are the spins alone, without the orbital moment, which opposes the spin and is usually as large or larger. The real moments on plutonium, and their order, may be quite different, or they may vanish. With five 5f electrons plutonium's real moment is about 1 μB at most, and with six it is zero, so a larger spin here doesn't mean a larger real moment.", "Plutonium has no stable isotope, so this crystal is radioactive.", "Without a U, r²SCAN can turn an insulating oxide or halide with moments into a metal.", "r²SCAN can give a metal moments that are too large, or that the real one lacks, and can choose the wrong order."], "caution": "Some of these results are doubtful; see the notes after them.", "structure": {"cell": {"a": 8.814, "b": 7.112, "c": 7.575, "beta": 111.34}, "sites": [["Cu", "4a", 0, 0, 0], ["Pu", "4e", 0, 0.4433, 0.25], ["F", "4e", 0, 0.1074, 0.25], ["F", "8f", 0.0124, 0.3238, 0.9656], ["F", "8f", 0.2322, 0.0372, 0.6163]], "relaxed_in": "r²SCAN", "before_relaxation": {"source": "a calculated one from the Alexandria database", "space_group": "C2/c", "cell": {"a": 9.033, "b": 7.211, "c": 7.602, "beta": 113.53}, "sites": [["Cu", "4a", 0, 0, 0], ["Pu", "4e", 0, 0.4458, 0.25], ["F", "4e", 0, 0.1184, 0.25], ["F", "8f", 0.011, 0.326, 0.9634], ["F", "8f", 0.2385, 0.0359, 0.6269]]}}, "values": {"formation_energy_eV_per_atom": -3.106, "energy_above_hull_meV_per_atom": 76, "cohesive_energy_eV_per_atom": 4.75, "band_gap_eV": 0.0, "states_at_fermi_level_per_eV_per_atom": 0.68, "unenhanced_sommerfeld_coefficient_mJ_per_K2_per_mol_of_atoms": 1.61, "density_g_per_cm3": 6.05, "volume_Å3_per_atom": 15.79, "magnetic_order": "ferrimagnetic", "kind_of_order_is_decided_in_this_method": false, "net_moment_μB_per_formula_unit": 4.0, "formation_energy_with_spin_orbit_eV_per_atom": -3.102, "band_gap_with_spin_orbit_eV": 0.0, "states_at_fermi_level_with_spin_orbit_per_eV_per_atom": 0.87, "dimensions_of_bonding": 3, "is_polar": false, "nearest_neighbours_Å": {"Cu–F": 1.93, "Pu–F": 2.21}, "neighbours": {"Cu": "6 F (2 at 1.93, 2 at 2.04 and 2 at 2.32 Å) [CuF₆ octahedron, uneven bonds, angles 75 to 105°]", "Pu": "7 F at 2.21 to 2.39 Å [PuF₇ pentagonal bipyramid]", "F1": "2 Cu at 2.04 Å (136° apart) and 1 Pu at 2.39 Å", "F2": "2 Pu at 2.30 and 2.35 Å and 1 Cu at 2.32 Å", "F3": "1 Cu at 1.93 Å and 1 Pu at 2.21 Å"}, "shortest_distances_of_other_pairs_Å": {"Cu–Pu": 3.68, "Cu–Cu": 3.79, "Pu–Pu": 3.87}, "lowest_mixture_of_other_formulas": [{"formula": "PuF3", "space_group": "P6_3cm", "share_of_atoms": 0.571, "formation_energy_eV_per_atom": -4.194, "structure_is_by_analogy": true}, {"formula": "CuF2", "space_group": "P2_1/c", "share_of_atoms": 0.429, "formation_energy_eV_per_atom": -1.833, "structure_is_from": "the Materials Project"}], "energy_above_that_mixture_meV_per_atom": 76}, "notes_on_the_results": {"notes": ["The states at the Fermi level are averaged over about 0.1 eV. Its bands overlap so little that this average may be what gives it most of them, so they and the Sommerfeld coefficient are only rough.", "Through its 6 F, Cu shares edges with 2 Pu, and corners with 2 Cu (Cu–F–Cu 136°) and 4 Pu. Through its 7 F, Pu shares edges with 2 Cu and 2 Pu, and corners with 4 Cu.", "The magnetic order is undecided, since the lowest states are too close to rank with confidence.", "Any gap is under 0.05 eV, as the valence and conduction bands touch or nearly do. r²SCAN puts the filled 5f levels of plutonium too high and the empty ones too low, which can close a gap, and then makes its magnetic order unreliable.", "Spin–orbit coupling's change in the states at the Fermi level is so large that it may come from a sharp peak in the density of states, and is then unreliable."]}, "run_times": {"relaxation_and_ground_state": ["The learned potential PET-OMat, first guess at the structure, which DFT may not use (14 atoms): 9 s on 4 vCPUs (Intel Xeon).", "r²SCAN single point (14 atoms, 45 k-points, spin-polarised): 80 s on 4 vCPUs (Intel Xeon).", "r²SCAN single point, 17 runs (spin-polarised): from 26 s (14 atoms, 144 k-points, light settings) to 7.0 min (56 atoms, 60 k-points, light settings) on 16 vCPUs, summing to 24 min.", "r²SCAN relaxation, 3 runs (spin-polarised): from 3.1 min (14 atoms, 175 k-points, 8 steps) to 11 min (28 atoms, 216 k-points, 7 steps) on 16 vCPUs (Intel Xeon), summing to 24 min.", "r²SCAN single point with band energies, 2 runs (14 atoms, 432 k-points, spin-polarised): 62 s (bands at 297 k-points) and 3.9 min (bands at 36 k-points) on 16 vCPUs.", "r²SCAN single point with density of states (14 atoms, 100 k-points, 800-point k-mesh for the density of states, spin-polarised): 26 s on 16 vCPUs (AMD EPYC).", "r²SCAN+SOC single point with density of states (14 atoms, 100 k-points, 800-point k-mesh for the density of states): 3.3 min on 16 vCPUs (AMD EPYC).", "Together these used 15 vCPU-hours."]}}